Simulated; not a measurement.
{"formula": "CuMgPtO4", "space_group": "Imma", "property": "magnetic ground state among collinear orders", "method": {"name": "r²SCAN+U (U = 3 eV on Cu)", "program": "dft", "known_error": "It can choose the wrong order, or give one to a crystal that really has none, and on three antiferromagnets of divalent Cu in our tests, r²SCAN with a U made the strongest coupling 1.3 to 1.9 times the measured one. Its competing phases and elements may have used one too. Put on one zero, their energies agreed within 0.13 meV per atom in nine of ten, but about one magnetic run in fifty ended in another state."}, "notes": ["The moments are spins alone, and a site's is that within a sphere whose radius is about 0.4 of its atom's shortest bond.", "A label such as O1 counts that element's sites, in the structure's order.", "The values with spin–orbit coupling rest on a further run, with no atom moved and the spins started along c. All the others leave it out.", "In our tests on ten oxides and oxychlorides of divalent Cu, the gap in r²SCAN with a U missed measured ones by 0.4 eV on average, and was from 1.0 too narrow to 0.4 too wide.", "Where Cu is beyond divalent, the gap and the moments can be false: r²SCAN with a U gave both to LaCuO₃, whose films are paramagnetic metals (Wang et al., arXiv:2504.07369, 2025)."], "caution": "Some of these results are doubtful; see the notes after them.", "values": {"magnetic_order": "antiferromagnetic", "kind_of_order_is_decided_in_this_method": true, "net_moment_μB_per_formula_unit": 0.0, "site_moments_μB": {"Cu": [0.66, -0.66], "O1": [0.1, -0.1]}, "with_spin_orbit": {"sizes_of_spin_moments_μB": {"Cu": 0.65}}, "without_it_on_the_same_k_points": {"sizes_of_spin_moments_μB": {"Cu": 0.66}}, "list_of_orders": [{"order": "the ground state's order (spins opposed in all of the Cu–Cu pairs at 3.46 Å and half at 3.95 Å)", "energy_meV_per_magnetic_atom": -11.1}, {"order": "spins opposed in half of the Cu–Cu pairs at 3.46 Å and half at 3.95 Å", "energy_meV_per_magnetic_atom": -10.9}, {"order": "spins opposed in none of the Cu–Cu pairs at 3.46 Å and half at 3.95 Å", "energy_meV_per_magnetic_atom": -10.8}, {"order": "spins opposed in all of the Cu–Cu pairs at 3.46 Å and all at 3.95 Å", "energy_meV_per_magnetic_atom": -7.3}, {"order": "parallel spins", "energy_meV_per_magnetic_atom": 0}]}, "structure": {"cell": {"a": 5.953, "b": 5.971, "c": 8.725}, "sites": [["Cu", "4e", 0, 0.25, 0.6483], ["Mg", "4c", 0.25, 0.25, 0.25], ["Pt", "4a", 0, 0, 0], ["O", "8h", 0, 0.0129, 0.2308], ["O", "8i", 0.2302, 0.25, 0.0111]], "relaxed_in": "r²SCAN+U (U = 3 eV on Cu)", "starting_structure": "a calculated one, made by putting other elements into a structure from the Materials Project or the Crystallography Open Database and relaxing it with the learned potential PET-OMat"}, "ground_state": {"method": "r²SCAN+U", "program": "dft", "energy_above_hull_meV_per_atom": 58}, "notes_on_the_results": {"notes": ["By their coarse meshes of k-points, the list's energies can be several meV off.", "Started from a learned potential's guess instead, DFT relaxes the crystal into another form, with space group Imma and 10.78 Å³ per atom, which is 13 meV per atom lower, and which the energy above the hull doesn't count. That form is antiferromagnetic, with moments of up to 0.68 μB within atomic spheres.", "Spins are opposed in all of the Cu–Cu pairs at 3.47 Å and in half at 3.95 Å. The spins form (011) layers 1.0 to 3.9 Å apart, two up and two down.", "This is the lowest state found from ten collinear starts. The list's distances and energies, per Cu, are from rougher runs with fewer k-points, on the structure relaxed from parallel spins. With the two compared states relaxed and with the full k-points, this state lies 11.2 meV per Cu below parallel spins. The list leaves out further states, from −7.3 up.", "The electrons with a U may settle in several states, and this is the lowest that a search found in this cell. A run that starts from free atoms' orbitals, with high parallel spins, ends instead in a metal. Before DFT's relaxation, which may have begun from a structure that a learned potential had relaxed, that lies 19 meV per atom above the lowest state that a search of the orbitals finds."]}}